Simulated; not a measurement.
{"formula": "TbO(OH)", "space_group": "P2_1/m", "property": "Seebeck coefficient against doping and temperature", "of": {"carriers": "electrons"}, "method": {"name": "Boltzmann equation at a constant relaxation time, on r²SCAN's bands with spin–orbit coupling", "program": "VASP 6.6.1 and BoltzTraP2 26.3.1", "known_error": "In our only tests with gaps over 1 eV in r²SCAN, on three oxides and TiCoSb, whose gaps reach 2.2 eV, it fell short of all 14 measured coefficients, typically by a third."}, "notes": ["The bands are VASP's, with its own PAW files, since our DFT code can't give spin–orbit coupling with the PAW files that we made to hold 4f in the core. So their gap without the coupling can differ from the ground state's.", "BoltzTraP2 interpolated the bands from 295 k-points that symmetry leaves distinct, and misses further points near the edges by about 1 meV.", "Each mass is that of one parabolic band with as many electrons and the same conductivity or Seebeck coefficient.", "The values without an axis are for grains of all orientations side by side. In so low a symmetry the axes are the conductivity's principal ones, which are found anew at each doping and temperature.", "While one sign of carrier conducts, the coefficient depends on how the relaxation time changes with energy, and not on its length. The second set of values has scattering in proportion to the density of states, which in doped crystals missed measurements by more, nearly always falling short, and sometimes had the wrong sign.", "Doping only moves the Fermi level in the static crystal's bands, which is crude at 10²¹ per cm³. Phonon drag and polarons are left out, and whether the crystal can be so doped or so heated isn't calculated.", "The remaining notes are on the crystal's structure and ground state.", "Tb is calculated as trivalent, with its 4f electrons held in the core, so their moment and levels are left out. Its PAW file is pslibrary's, regenerated with an added f projector that was set by agreement with VASP.", "Tb's filled 4f level can really lie above the anions' bands, and narrow the gap greatly.", "The gap in r²SCAN is usually too narrow, unless a real 4f level lies inside it."], "values": {"net_doping_per_cm3": [1e+18, 1e+19, 1e+20, 1e+21], "seebeck_coefficient_microvolt_per_K": {"300 K": [-396, -206, -66, -34], "600 K": [-487, -292, -121, -67], "900 K": [-548, -352, -174, -101]}, "seebeck_coefficient_with_scattering_by_density_of_states_microvolt_per_K": {"300 K": [-345, -162, -39, 87], "600 K": [-435, -241, -77, 67], "900 K": [-486, -290, -110, 40]}, "seebeck_coefficient_by_axis_microvolt_per_K": {"best conducting": {"300 K": [-396, -206, -67, -34], "600 K": [-488, -292, -121, -67], "900 K": [-545, -348, -167, -102]}, "second": {"300 K": [-396, -206, -66, -14], "600 K": [-488, -293, -123, -45], "900 K": [-550, -354, -176, -82]}, "third": {"300 K": [-394, -204, -63, -55], "600 K": [-484, -289, -118, -91], "900 K": [-550, -354, -180, -120]}}, "conductivity_over_relaxation_time_1e18_per_ohm_m_s": {"300 K": [0.059, 0.59, 5.5, 27], "600 K": [0.057, 0.56, 5.3, 27], "900 K": [0.052, 0.51, 4.7, 26]}, "conductivity_over_relaxation_time_by_axis_1e18_per_ohm_m_s": {"best conducting": {"300 K": [0.071, 0.71, 6.6, 30], "600 K": [0.068, 0.68, 6.4, 29], "900 K": [0.062, 0.62, 5.7, 27]}, "second": {"300 K": [0.057, 0.56, 5.3, 26], "600 K": [0.054, 0.54, 5.1, 27], "900 K": [0.05, 0.5, 4.6, 26]}, "third": {"300 K": [0.05, 0.49, 4.5, 25], "600 K": [0.047, 0.47, 4.3, 25], "900 K": [0.043, 0.42, 3.9, 24]}}, "fermi_level_above_the_conduction_band_bottom_eV": {"300 K": [-0.05, 0.02, 0.16, 0.49], "600 K": [-0.16, -0.04, 0.14, 0.46], "900 K": [-0.3, -0.12, 0.1, 0.42]}, "conductivity_mass_in_electron_masses": {"300 K": [0.47, 0.48, 0.51, 1.0], "600 K": [0.5, 0.5, 0.53, 1.0], "900 K": [0.55, 0.55, 0.6, 1.1]}, "seebeck_mass_in_electron_masses": {"300 K": [0.47, 0.47, 0.48, 1.1], "600 K": [0.47, 0.48, 0.49, 1.1], "900 K": [0.51, 0.51, 0.55, 1.2]}, "highest_power_factor_over_relaxation_time_1e10_W_per_m_K2_s": {"300 K": 3.2, "600 K": 12, "900 K": 26}, "doping_at_that_power_factor_per_cm3": {"300 K": 1e+21, "600 K": 1e+21, "900 K": 1e+21}, "seebeck_coefficient_at_that_power_factor_microvolt_per_K": {"300 K": -34, "600 K": -67, "900 K": -101}, "with_a_coefficient_of_at_least_100_microvolt_per_K": {"highest_power_factor_over_relaxation_time_1e10_W_per_m_K2_s": {"300 K": 2.8, "600 K": 7.8}, "doping_at_that_power_factor_per_cm3": {"300 K": 3e+19, "600 K": 8e+19}, "seebeck_coefficient_at_that_power_factor_microvolt_per_K": {"300 K": -136, "600 K": -135}}, "gap_of_these_bands_eV": 4.6}, "structure": {"cell": {"a": 4.314, "b": 3.661, "c": 6.001, "beta": 108.97}, "sites": [["Tb", "2e", 0.1668, 0.25, 0.3104], ["O", "2e", 0.7345, 0.25, 0.4508], ["O", "2e", 0.7489, 0.25, 0.9382], ["H", "2e", 0.5196, 0.25, 0.9221]], "relaxed_in": "r²SCAN", "starting_structure": "a calculated one from the Materials Project"}, "ground_state": {"method": "r²SCAN", "program": "our DFT code", "energy_above_hull_meV_per_atom": 0, "magnetic_order_without_4f_moments": "none"}, "notes_on_the_results": {"notes": ["The bands have a gap of 4.60 eV, against a gap of 4.61 eV without spin–orbit coupling. The 4f electrons of Tb are held in the core. That leaves out their moments, which would scatter the carriers, and their levels, which may lie in the gap and trap them.", "Within 0.3 eV of their bottom, the conduction bands have minima at Γ (one valley).", "The highest power factor is sought among the dopings of 10¹⁷ to 10²¹ per cm³ that give the coefficient the carriers' own sign, and leave the Fermi level within 0.5 eV of the gap. At 300, 600 and 900 K it is still rising at one of those limits. At 300 and 600 K its coefficient is under 100 μV/K in size, so the carriers' own conduction of heat would leave a poor thermoelectric."]}, "run_times": {"this_property": ["VASP, r²SCAN single point, 2 runs (8 atoms): 26 s (60 k-points, light settings) and 68 s (216 k-points) on 4 vCPUs (AMD EPYC).", "VASP, r²SCAN single point with band energies (8 atoms, 96 k-points, bands at 219 k-points): 2.9 min on 4 vCPUs (AMD EPYC).", "VASP, r²SCAN+SOC single point with band energies, 3 runs (8 atoms, 96 k-points): from 4.5 min (bands at 47 k-points) to 24 min (bands at 126 k-points) on 16 vCPUs (AMD EPYC), summing to 35 min.", "BoltzTraP2, band interpolation and Boltzmann transport (8 atoms, 6 bands, 295 irreducible k-points): 8 s on 4 vCPUs (AMD EPYC).", "BoltzTraP2, band interpolation and search for valleys (8 atoms, 6 bands, 295 irreducible k-points): 4 s on 4 vCPUs (AMD EPYC).", "Together these used 9.6 vCPU-hours."]}}